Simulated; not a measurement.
{"formula": "Ga3PSe3", "space_group": "Pmn2_1", "property": "lattice thermal conductivity", "of": {"temperature_K": 600}, "method": {"name": "the phonons' Boltzmann equation with three-phonon, four-phonon and isotope scattering, and wave-like tunnelling between branches, on forces from r²SCAN", "program": "The DFT code, phono3py 4.13 and FourPhonon 1.3, with our own scripts for the force constants", "known_error": "In our test of r²SCAN near 300 K on 44 crystals that are bonded in three dimensions, it lay typically 13% above single crystals' measured values and 50% above polycrystals', and one in ten was off by a factor of 2."}, "notes": ["The crystal is taken as perfectly ordered, and any mixing of its elements on one kind of site, as in a solid solution, would usually lower the conductivity, and greatly if their masses differ widely.", "The conductivity is a mean over directions, for the perfect lattice as it is at 0 K, whether or not that survives to this temperature.", "The force constants were fitted to the forces in 100 randomly displaced supercells, with Born charges found by perturbation theory with r²SCAN.", "The strongest bonds set the cubic forces' share, which says little of a loosely held atom.", "The carriers' medians are weighted by the heat that each mode carries, and that of the free path needn't be the product of the other two. These medians follow whichever modes still carry the heat, so more scattering can raise them.", "The carriers' speed along a direction is only its part that way, and the figures that name no direction are of the mean.", "Branches are counted from the lowest at each wavevector.", "The phonons' mesh has 561 wavevectors, and a listed mode's share of the heat is that of all its equivalent wavevectors together. The modes nearest Γ also stand for the longer waves that the mesh misses, so their shares, and those of the lowest frequencies, depend on the mesh. The four-phonon rates are sampled at random, so the lifetime and share of a mode that is scattered mostly that way can be far off.", "Tunnelling between branches is in the conductivity, and is left out of the shares of the heat and of the medians.", "An element's sites are numbered in the order in which the structure lists them.", "Wavevectors q are in the reciprocal axes of the conventional cell.", "The remaining notes are on the crystal's structure and ground state.", "The gap in r²SCAN is typically 20 to 30% too narrow, by our tests."], "structure": {"cell": {"a": 3.86, "b": 15.504, "c": 5.553}, "sites": [["Ga", "2a", 0, 0.0587, 0], ["Ga", "2a", 0, 0.5683, 0.0077], ["Ga", "2a", 0, 0.8108, 0.0114], ["P", "2a", 0, 0.9368, 0.2537], ["Se", "2a", 0, 0.1916, 0.2349], ["Se", "2a", 0, 0.4329, 0.2329], ["Se", "2a", 0, 0.6889, 0.2604]], "relaxed_in": "r²SCAN", "starting_structure": "a calculated one, made by putting other elements into a structure from the Materials Project or the Crystallography Open Database and relaxing it with the learned potential PET-OMat"}, "values": {"conductivity_W_per_m_K": 3.3, "conductivity_by_axis_W_per_m_K": {"a": 5.4, "b": 2.0, "c": 2.6}, "isotopically_pure_conductivity_W_per_m_K": 3.4, "conductivity_in_100_nm_grains_W_per_m_K": 2.4, "conductivity_by_axis_within_one_100_nm_grain_W_per_m_K": {"a": 4.2, "b": 1.3, "c": 1.8}, "frequency_below_which_heat_is_carried_in_100_nm_grains_cm-1": {"50%": 58, "90%": 119}, "percent_of_heat_by_the_lowest_three_branches_in_100_nm_grains": 47, "lattice_thermal_diffusivity_mm2_per_s": 2.0, "isochoric_heat_capacity_MJ_per_m3_K": 1.71, "heat_carriers": {"median_free_path_nm": 31, "median_speed_km_per_s": 2.0, "median_lifetime_ps": 15, "percent_of_heat_capacity_that_carries_half_the_heat": 1.6}, "heat_carriers_along_the_best_direction": {"median_speed_km_per_s": 1.6, "median_lifetime_ps": 10, "percent_of_heat_capacity_that_carries_half_the_heat": 2.0}, "heat_carriers_along_the_worst_direction": {"median_speed_km_per_s": 1.6, "median_lifetime_ps": 21, "percent_of_heat_capacity_that_carries_half_the_heat": 0.23}, "frequency_below_which_heat_is_carried_cm-1": {"50%": 45, "90%": 103}, "percent_of_heat_by_frequency_cm-1": {"0 to 40": 44, "40 to 60": 21, "60 to 80": 16, "80 to 100": 9, "100 to 120": 4, "120 to 140": 1, "140 to 160": 2, "over 160": 4}, "percent_of_heat_by_branch": {"1": 24, "2": 18, "3": 14, "4": 8, "5": 6, "6": 3, "7 to 42": 26}, "modes_that_carry_the_most_heat": [{"branch": 1, "at": "q = (1/17, 1/3, 1/11)", "equivalent_wavevectors": 8, "frequency_cm-1": 21, "speed_km_per_s": 2.2, "lifetime_ps": 58, "percent_of_heat": 2.3}, {"branch": 3, "at": "q = (0, 0, 1/11)", "equivalent_wavevectors": 2, "frequency_cm-1": 21, "speed_km_per_s": 3.7, "lifetime_ps": 73, "percent_of_heat": 2.3}, {"branch": 4, "at": "q = (0, 1/3, 0)", "equivalent_wavevectors": 2, "frequency_cm-1": 30, "speed_km_per_s": 3.9, "lifetime_ps": 34, "percent_of_heat": 1.7}, {"branch": 2, "at": "q = (0, 1/3, 1/11)", "equivalent_wavevectors": 4, "frequency_cm-1": 20, "speed_km_per_s": 2.1, "lifetime_ps": 78, "percent_of_heat": 1.7}, {"branch": 3, "at": "q = (1/17, 0, 0)", "equivalent_wavevectors": 2, "frequency_cm-1": 25, "speed_km_per_s": 4.5, "lifetime_ps": 38, "percent_of_heat": 1.6}, {"branch": 2, "at": "q = (1/17, 1/3, 0)", "equivalent_wavevectors": 4, "frequency_cm-1": 25, "speed_km_per_s": 2.9, "lifetime_ps": 37, "percent_of_heat": 1.6}, {"branch": 1, "at": "q = (1/17, 1/3, 0)", "equivalent_wavevectors": 4, "frequency_cm-1": 22, "speed_km_per_s": 2.5, "lifetime_ps": 45, "percent_of_heat": 1.5}, {"branch": 5, "at": "q = (1/17, 1/3, 1/11)", "equivalent_wavevectors": 8, "frequency_cm-1": 40, "speed_km_per_s": 3.1, "lifetime_ps": 17, "percent_of_heat": 1.4}], "heat_capacity_weighted_anharmonic_linewidth_percent_of_frequency": 2.2, "cubic_forces_at_classical_thermal_displacements_percent_of_harmonic": 24, "four_phonon_percent_of_heat_carrying_phonons_scattering": 22, "tunnelling_percent_of_conductivity": 4}, "ground_state": {"method": "r²SCAN", "program": "dft", "energy_above_hull_meV_per_atom": 6, "magnetic_order": "none"}, "notes_on_the_results": {"notes": ["The conductivity would be 37% higher without four-phonon scattering, and 2% lower in the relaxation-time approximation.", "Our own correction for the longest sound waves, which phono3py's mesh samples poorly, gives 10% of the conductivity.", "The grains' walls are taken to scatter every phonon. The conductivity in grains includes 0.15 W/(m K) of tunnelling, which was calculated again with the walls' scattering added to the modes' widths. The values by axis within one grain include tunnelling.", "Tunnelling isn't calculated again for the mean values without four-phonon scattering and with one isotope of each element, but is held at 0.15 W/(m K).", "By the fitted force constants, the lowest optical mode at Γ is 29 cm⁻¹, moving the atoms mostly along a, with 50% of its kinetic energy on Ga (26% on Ga2 and 15% on Ga1) and 43% on Se (29% on Se2 and 12% on Se1); and the lowest mode of the waves that double the cell, at q = (0, 1/2, 0), is 16 cm⁻¹, moving the atoms mostly along a, with 51% of its kinetic energy on Ga (27% on Ga1 and 24% on Ga3), 37% on Se (27% on Se1) and 12% on P. Under 40 cm⁻¹ the fit can be off by tens of cm⁻¹, and can hide a weak instability. A mode can be low because its atoms are heavy, so these shares needn't show which atom is held most loosely.", "A separate calculation of its harmonic spectrum, by frozen waves, found no imaginary mode at its own wavevectors."]}, "run_times": {"this_property": ["Drawing of randomly displaced supercells: 2 s on 4 vCPUs (AMD EPYC).", "r²SCAN single point, 92 runs: from 11 s (56 atoms, 4 k-points) to 48 s (70 atoms, 12 k-points) on 16 vCPUs (AMD EPYC), summing to 30 min.", "r²SCAN single point, 12 runs (42 atoms): from 22 s to 32 s (both of those: 6 k-points) on 4 vCPUs (AMD EPYC), summing to 5.3 min.", "r²SCAN DFPT permittivity and Born charges with their ground state (14 atoms, 70 k-points, 240-point k-mesh for the density and further k-points of its own for the field's response): 2.3 min on 16 vCPUs (AMD EPYC).", "phono3py and FourPhonon, phonon Boltzmann transport with three-phonon scattering and randomly sampled four-phonon processes, after a fit of force constants to given forces (14 atoms, 561 three-phonon q-points): 4.2 min on 16 vCPUs (AMD EPYC).", "Together these used 10 vCPU-hours."]}}